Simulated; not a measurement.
{"formula": "ZrNiAl", "space_group": "P-62m", "property": "phonon-limited electrical resistivity", "method": {"name": "An attempt at harmonic phonons and their coupling to the electrons by linear response in r²SCAN, without spin–orbit coupling", "program": "dft", "known_error": "In our tests, several metals that have been made had an imaginary phonon in PBEsol, and of the 48 that didn't, three had one in r²SCAN."}, "structure": {"cell": {"a": 6.882, "c": 3.475}, "sites": [["Zr", "3f", 0.4093, 0, 0], ["Ni", "1a", 0, 0, 0], ["Ni", "2d", "1/3", "2/3", 0.5], ["Al", "3g", 0.7521, 0, 0.5]], "relaxed_in": "r²SCAN", "starting_structure": "a calculated one from the Materials Project"}, "values": {"resistivity_300K_microohm_cm": null}, "ground_state": {"method": "r²SCAN", "program": "dft", "energy_above_hull_meV_per_atom": 0, "magnetic_order": "none"}, "notes_on_the_results": {"notes": ["No value is given. In r²SCAN it has an imaginary harmonic phonon, of 5.9i meV at q = (0.5, 0, 0.5) in the reciprocal axes of the cell that is given. The crystal may distort, or be held by its atoms' own motion, or the functional may be wrong. In that phonon, Ni has 65% of the atoms' mean square displacement, Zr 23% and Al 12%. That displacement is 73% along c and 27% in the plane of a and b. Of the mean square motion between Ni and its nearest neighbours (Al and Zr), 8% is along the bonds and the rest across them."]}, "run_times": {"this_property": ["r²SCAN single point, 2 runs (9 atoms): 7 s (112 k-points) and 17 s (686 k-points) on 4 vCPUs (AMD EPYC).", "r²SCAN relaxation (9 atoms, 396 k-points, 3 steps): 54 s on 4 vCPUs (Intel Xeon).", "r²SCAN DFPT electron–phonon coupling with its ground state, Boltzmann resistivity and Eliashberg equations, stopped early after an imaginary phonon (9 atoms, 128 k-points, 16-point q-mesh): 2.7 min on 16 vCPUs (AMD EPYC).", "Together these used 48 vCPU-minutes."]}}